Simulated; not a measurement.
{"formula": "La2Ga4O9", "space_group": "Pbam", "property": "Bader charges", "method": {"name": "r²SCAN, with Bader's analysis of the density", "program": "our DFT code", "known_error": "In our tests on over 100 crystals, our DFT code's and VASP's mean charges of an element differed by 0.01 e in the median, and by about 0.3 e at most, in perchlorates, where our DFT code's match a calculation with all the electrons."}, "notes": ["Sites are numbered by element in the order of the structure's list, and are given only where an element's atoms differ by 0.05 e or more.", "A Bader charge is not an oxidation state: in a salt it's usually smaller, and in an alloy it also counts how the atoms share the space.", "Our own script averages the atoms' charges, and gives any maximum of the density on a bond between two like atoms of a non-metal or metalloid to those atoms.", "The remaining notes are on the crystal's structure and ground state.", "The gap in r²SCAN is typically 20 to 30% too narrow, by our tests."], "values": {"mean_charges_e": {"La": 2.18, "Ga": 1.97, "O": -1.36}, "charges_of_unlike_sites_e": {"Ga1": 1.99, "Ga2": 1.94, "O1": -1.41, "O2": -1.35, "O3": -1.35, "O4": -1.35}, "mean_basin_volumes_Å3": {"La": 20.1, "Ga": 7.9, "O": 14.0}}, "structure": {"cell": {"a": 7.746, "b": 8.692, "c": 5.875}, "sites": [["La", "4g", 0.152, 0.318, 0], ["Ga", "4e", 0, 0, 0.256], ["Ga", "4h", 0.1404, 0.6656, 0.5], ["O", "2d", 0, 0.5, 0.5], ["O", "4g", 0.1615, 0.0493, 0], ["O", "4h", 0.1449, 0.0744, 0.5], ["O", "8i", 0.1021, 0.7796, 0.24]], "relaxed_in": "r²SCAN", "starting_structure": "a calculated one from the Alexandria database"}, "ground_state": {"method": "r²SCAN", "program": "our DFT code", "energy_above_hull_meV_per_atom": 93, "magnetic_order": "none"}, "run_times": {"this_property": ["Our DFT code, r²SCAN single point with Bader charges (30 atoms, 120 k-points): 17 s on 16 vCPUs (AMD EPYC)."]}}